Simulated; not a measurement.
{"formula": "CmSi2", "space_group": "I4_1/amd", "property": "surface energy and work function", "of": {"face": "(1 0 1)", "termination": "Cm, with Si at 0.68 Å beneath it as cut"}, "method": {"name": "r²SCAN on a slab", "program": "dft", "known_error": "In our r²SCAN tests on four faces of Fe and Ni, work functions were 0.25 to 1.0 eV too low, and Fe's mean surface energy matched measurement; other magnets' are untested."}, "notes": ["The slab was started in the crystal's magnetic order, and no other was tried at the face.", "The surface stress is rough: in our test on one face of a metal, it went from 0.8 to 1.9 N/m with the mesh and the thickness.", "The moments are sizes, for each element's outermost atoms, however deep those lie. Each is within a sphere whose radius is about 0.4 of its atom's shortest bond, so a change in that bond at the face changes the value by that alone.", "The cut breaks 34.0 Cm–Si (3.08 to 3.12 Å) and 3.4 Si–Si (2.36 Å) bonds per nm², for the two new faces together.", "The slab is bare and stoichiometric. A learned potential (PET-OMat, with Pu for Cm) chose its cut and starting positions, from which r²SCAN relaxed it. A reconstruction may have been missed, and no other thickness was tried.", "The values leave out spin–orbit coupling.", "The remaining notes are on the crystal's structure and ground state.", "A real form can lie above another if it is made at high pressure or temperature. DFT can also misrank two forms, as r²SCAN puts rutile above anatase, and hcp Co above bcc.", "Nearly all the compounds of Cm from which the hull is built are copies of like elements' compounds, so a missing competing phase is likelier than usual.", "r²SCAN can choose the wrong magnetic order in a metal."], "caution": "The crystal's structure or ground state is in some doubt; see the notes after the results.", "values": {"surface_energy_J_per_m2": 1.08, "work_function_eV": 2.73, "tensile_surface_stress_averaged_over_directions_N_per_m": 0.2, "outer_atoms_move_out_from_slab_middle_A": {"Cm": -0.35}, "moment_within_spheres_of_topmost_atoms_μB": {"Cm": 6.85}, "their_moment_within_spheres_in_the_crystal_μB": {"Cm": 6.79}}, "structure": {"origin_choice": 2, "cell": {"a": 4.06, "c": 14.115}, "sites": [["Cm", "4a", 0, 0.75, 0.125], ["Si", "8e", 0, 0.25, 0.2917]], "relaxed_in": "r²SCAN", "starting_structure": "a measured one from the Crystallography Open Database", "slab": {"atoms": 24, "thickness_A": 15.8, "surface_cell": {"a": 4.03, "b": 7.58, "gamma": 105.4}}}, "ground_state": {"method": "r²SCAN", "program": "dft", "energy_above_hull_meV_per_atom": 16, "magnetic_order": "antiferromagnetic"}, "notes_on_the_results": {"notes": ["The remaining notes are on the crystal's structure and ground state.", "Its volume ends 8% larger than in the measured structure from which it began, which is beyond the usual error.", "Another structure of this formula, one built by analogy with a form of GdSi₂, in space group P6/mmm, lies 16 meV per atom below the crystal.", "In its magnetic order, a distortion strains the crystal by up to 1.4% and shifts atoms by up to 0.03 Å, which is averaged out in the structure that is given."]}, "run_times": {"this_property": ["The learned potential PET-OMat, first guess at the structure, which DFT may not use (12 atoms): 10 s on 4 vCPUs (AMD EPYC).", "The learned potential PET-OMat, screening and relaxations of candidate slabs, 3 runs (at most 96 atoms): from 35 s (1 face) to 2.2 min (12 faces) on 16 vCPUs (AMD EPYC), summing to 3.5 min.", "r²SCAN relaxation in a fixed cell, 3 runs (spin-polarised, cell with vacuum): from 2.0 min (24 atoms, 45 k-points, 5 steps) to 12 min (48 atoms, 16 k-points, 6 steps) on 16 vCPUs (AMD EPYC), summing to 21 min.", "r²SCAN single point, 6 runs (spin-polarised): from 90 s (12 atoms, 1,008 k-points) to 8.0 min (48 atoms, 36 k-points, cell with vacuum) on 16 vCPUs (AMD EPYC), summing to 18 min.", "Together these used 11 vCPU-hours.", "These runs were for 3 cuts of its faces together."]}}